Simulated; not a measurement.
{"formula": "MgZn3S4", "space_group": "P-43m", "property": "band gap", "method": {"name": "HSE06, without phonons or spin–orbit coupling, but for the values that name the coupling", "program": "dft", "known_error": "In our tests on 150 semiconductors to which it gave 1 to 4 eV, HSE06 missed the measured gap by 0.3 eV on average, and was up to about 1 eV too narrow in ionic ones."}, "values": {"band_gap_eV": 3.58, "gap_type": "direct", "valence_top_at": "Γ", "conduction_bottom_at": "Γ", "least_direct_gap_eV": 3.58, "band_gap_with_spin_orbit_eV": 3.56}, "measured": ["Measured on Zn0.75Mg0.25S (alloy, P63mc): band gap 3.95 eV (film, 300 K, optical transmission)."], "structure": {"cell": {"a": 5.458}, "sites": [["Mg", "1a", 0, 0, 0], ["Zn", "3c", 0, 0.5, 0.5], ["S", "4e", 0.2562, 0.2562, 0.2562]], "relaxed_in": "r²SCAN", "starting_structure": "a calculated one from the Materials Project"}, "ground_state": {"method": "r²SCAN", "program": "dft", "energy_above_hull_meV_per_atom": 19, "band_gap_eV": 2.94, "magnetic_order": "none"}, "notes_on_the_results": {"notes": ["The gap with spin–orbit coupling is HSE06's, less the 0.02 eV that the coupling takes from the gap in r²SCAN on this structure."]}, "run_times": {"this_property": ["HSE06 single point with band energies (8 atoms, 54 k-points, bands at 1 k-point): 9 s on 16 vCPUs (AMD EPYC).", "r²SCAN+SOC single point with band energies (8 atoms, 54 k-points, with a search for the band edges): 48 s on 16 vCPUs (AMD EPYC).", "Together these used 15 vCPU-minutes.", "Of these, the runs added for a study of the band edges with spin–orbit coupling used 13 vCPU-minutes."]}}